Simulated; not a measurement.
{"formula": "C18H8BrClF2O3", "space_group": "P-1", "property": "relaxed structure and formation energy", "method": {"name": "r²SCAN+rVV10", "program": "dft", "known_error": "On molecular and organic crystals with hydrogen in our tests, none with a Hubbard U, it put 14 formation energies 0.1 eV per atom below their measured enthalpies, and made volumes 5% too small, on average. Its competing phases and elements may have used any of our builds. Put on one zero, their energies agreed within 0.13 meV per atom in nine of ten, but about one magnetic run in fifty ended in another state."}, "notes": ["The hull is built from a list of measured and predicted phases of these elements, in the same method. Most of those were relaxed by a learned potential and then loosely by DFT, which in a few left the potential's cell as it was.", "The formation energy leaves out zero-point energy, which matters with so much hydrogen.", "The cohesive energy is relative to free atoms, and not to free molecules.", "An organic compound can lie far above the hull and still keep, since its bonds change only over high barriers.", "The groups are judged by their atoms' distances, and leave out bonds to metals.", "A label such as C1 counts that element's sites, in the structure's order.", "Our list of phases has no other structure of this formula, so none was compared.", "In a crystal of molecules, the gap in r²SCAN+rVV10 was typically 35 to 45% narrower than by G₀W₀ in our tests."], "values": {"formation_energy_eV_per_atom": -0.244, "energy_above_hull_meV_per_atom": 296, "cohesive_energy_eV_per_atom": 5.41, "band_gap_eV": 2.21, "gap_is_direct": true, "least_direct_gap_eV": 2.21, "density_g_per_cm3": 1.87, "volume_Å3_per_atom": 11.42, "magnetic_order": "none", "covalent_groups_of_non_metals_per_formula_unit": {"C18H8BrClF2O3": 1}, "dimensions_of_bonding": 0, "is_polar": false, "nearest_neighbours_Å": {"C–H": 1.08, "C–O": 1.22, "C–F": 1.34, "C–C": 1.37, "C–Cl": 1.74, "C–Br": 1.9}, "neighbours": {"C1, C2, C7, C11 and C14": "3 C at 1.38 to 1.48 Å", "C3, C4, C6, C9, C13, C16 and C18": "1 H at 1.08 to 1.09 Å and 2 C at 1.37 to 1.41 Å (C–C–C 116 to 121°)", "C5": "2 F at 1.34 Å and 2 O at 1.38 and 1.39 Å", "C8 and C12": "1 O at 1.38 Å and 2 C at 1.37 to 1.38 Å", "C10": "2 C at 1.37 and 1.42 Å (122° apart) and 1 Cl at 1.74 Å", "C15": "2 C at 1.39 and 1.40 Å (123° apart) and 1 Br at 1.90 Å", "C17": "1 H at 1.10 Å, 1 O at 1.22 Å and 1 C at 1.47 Å (O–C–C 125°)", "H1, H2, H3, H4, H5, H6, H7 and H8": "1 C at 1.08 to 1.10 Å", "O1 and O2": "2 C at 1.38 to 1.39 Å (106° apart)", "O3": "1 C at 1.22 Å", "Br": "1 C at 1.90 Å", "Cl": "1 C at 1.74 Å", "F1 and F2": "1 C at 1.34 Å"}, "lowest_mixture_of_other_formulas": [{"formula": "C", "share_of_atoms": 0.535}, {"formula": "(H3O)(HF)F", "space_group": "P2_1/c", "share_of_atoms": 0.212, "formation_energy_eV_per_atom": -1.46, "structure_is_from": "the Materials Project"}, {"formula": "(H3O)Cl", "space_group": "R3m", "share_of_atoms": 0.151, "formation_energy_eV_per_atom": -0.969, "structure_is_from": "the Materials Project"}, {"formula": "(H3O)Br", "space_group": "R3m", "share_of_atoms": 0.051, "formation_energy_eV_per_atom": -0.827, "structure_is_from": "the Materials Project"}, {"formula": "CO2", "space_group": "Pa-3", "share_of_atoms": 0.03, "formation_energy_eV_per_atom": -1.384, "structure_is_from": "the Materials Project"}, {"formula": "Br2", "share_of_atoms": 0.02}], "energy_above_that_mixture_meV_per_atom": 296}, "structure": {"cell": {"a": 8.047, "b": 8.668, "c": 11.847, "alpha": 81.12, "beta": 80.05, "gamma": 68.6}, "sites": [["C", "2i", 0.0241, 0.2633, 0.0154], ["C", "2i", 0.0391, 0.7538, 0.8646], ["C", "2i", 0.0443, 0.2907, 0.2148], ["C", "2i", 0.0636, 0.7723, 0.0652], ["C", "2i", 0.0586, 0.2423, 0.5666], ["C", "2i", 0.1716, 0.3186, 0.9796], ["C", "2i", 0.1797, 0.8188, 0.8284], ["C", "2i", 0.1863, 0.9795, 0.6329], ["C", "2i", 0.1865, 0.345, 0.1775], ["C", "2i", 0.2023, 0.8304, 0.0279], ["C", "2i", 0.2467, 0.8342, 0.7038], ["C", "2i", 0.2558, -0.0011, 0.519], ["C", "2i", 0.2511, 0.3582, 0.0592], ["C", "2i", 0.2589, 0.8619, 0.9087], ["C", "2i", 0.3818, 0.7043, 0.6482], ["C", "2i", 0.3901, 0.8728, 0.4651], ["C", "2i", 0.3942, 0.9432, 0.8736], ["C", "2i", 0.4526, 0.7217, 0.5333], ["H", "2i", -0.0039, 0.2794, 0.3057], ["H", "2i", 0.0193, 0.7549, 0.1563], ["H", "2i", 0.2188, 0.3316, 0.8884], ["H", "2i", 0.2501, 0.3775, 0.2393], ["H", "2i", 0.3628, 0.4028, 0.0308], ["H", "2i", 0.446, 0.8894, 0.3761], ["H", "2i", 0.4754, 0.9375, 0.941], ["H", "2i", 0.4413, 0.3828, 0.5037], ["O", "2i", 0.0604, 0.1289, 0.6632], ["O", "2i", 0.1745, 0.1625, 0.4759], ["O", "2i", 0.4171, 0.0161, 0.7792], ["Br", "2i", 0.4767, 0.4945, 0.7348], ["Cl", "2i", 0.3065, 0.8722, 0.1308], ["F", "2i", 0.1083, 0.6859, 0.4623], ["F", "2i", 0.1066, 0.3656, 0.5907]], "relaxed_in": "r²SCAN+rVV10", "before_relaxation": {"source": "a measured one from the Crystallography Open Database", "space_group": "P-1", "cell": {"a": 8.312, "b": 8.452, "c": 12.067, "alpha": 80.77, "beta": 79.03, "gamma": 72.15}, "sites": [["C", "2i", 0.0302, 0.2635, 0.0196], ["C", "2i", 0.0347, 0.7563, 0.8627], ["C", "2i", 0.0474, 0.2864, 0.2157], ["C", "2i", 0.0562, 0.7708, 0.0607], ["C", "2i", 0.0607, 0.2486, 0.5737], ["C", "2i", 0.1762, 0.322, 0.9846], ["C", "2i", 0.1776, 0.8209, 0.8283], ["C", "2i", 0.1862, 0.9869, 0.6364], ["C", "2i", 0.1878, 0.3432, 0.1794], ["C", "2i", 0.1946, 0.8285, 0.0248], ["C", "2i", 0.2446, 0.842, 0.7042], ["C", "2i", 0.2481, 0.0116, 0.5221], ["C", "2i", 0.2522, 0.361, 0.0626], ["C", "2i", 0.2559, 0.8612, 0.9074], ["C", "2i", 0.3708, 0.7166, 0.647], ["C", "2i", 0.3714, 0.8904, 0.4666], ["C", "2i", 0.3962, 0.9406, 0.873], ["C", "2i", 0.4336, 0.7396, 0.5319], ["H", "2i", 0.0044, 0.2756, 0.2945], ["H", "2i", 0.0169, 0.7532, 0.1397], ["H", "2i", 0.2213, 0.3342, 0.9062], ["H", "2i", 0.2423, 0.3708, 0.233], ["H", "2i", 0.3499, 0.4006, 0.0382], ["H", "2i", 0.4124, 0.9079, 0.3879], ["H", "2i", 0.47, 0.93, 0.9267], ["H", "2i", 0.48, 0.3486, 0.5026], ["O", "2i", 0.0673, 0.1331, 0.6692], ["O", "2i", 0.1664, 0.1741, 0.4816], ["O", "2i", 0.4237, 0.0172, 0.7825], ["Br", "2i", 0.4638, 0.5074, 0.7302], ["Cl", "2i", 0.2991, 0.8643, 0.1272], ["F", "2i", 0.0988, 0.6889, 0.4476], ["F", "2i", 0.1097, 0.3763, 0.5938]]}}, "measured": ["Measured at 100 K: a = 8.312 Å, b = 8.452 Å, c = 12.067 Å, α = 80.77°, β = 79.03° and γ = 72.15° (Linde et al., Chemical science, 2023; COD 1568611). The relaxed volume is 4.2% smaller. In the measured cell, the relaxed fractional coordinates put every atom but H within 0.21 Å of its measured place, and every H within 0.36 Å. A measured place of H is often rough, above all where it was found with X-rays, which hardly see H and put it too near the atom that it is bonded to."], "notes_on_the_results": {"notes": ["DFT reaches this structure both by itself and after a learned potential has taken the relaxation's first steps. No distortion of lower symmetry was looked for, except any that an order of spins or orbitals brings, so the crystal may be unstable against one.", "The strongest bonds, judged by their lengths, form separate C₁₈H₈O₃BrClF₂ groups, and the shortest contact between those is H–H at 2.06 Å. Between atoms other than H it is F–F at 2.96 Å.", "The formation energy is relative to graphite, H₂ molecules, O₂ molecules, solid Br₂, Cl₂ molecules and F₂ molecules.", "No moments survive from a start with parallel spins.", "The band gap is direct, at the zone-boundary point k = (0, 0, 0.5). The valence bands are as high at a point near k = (0.01, −0.08, 0.26), to within 0.01 eV. Here k is in the reciprocal axes of the conventional cell."]}, "run_times": {"relaxation_and_ground_state": ["The learned potential PET-MAD, first guess at the structure, which DFT may not use (66 atoms): 40 s on 4 vCPUs (Intel Xeon).", "r²SCAN+rVV10 single point, 2 runs (66 atoms, spin-polarised): 24 s (12 k-points) and 29 s (18 k-points) on 16 vCPUs (Intel Xeon).", "r²SCAN+rVV10 relaxation, 6 runs (66 atoms): from 19 s (12 k-points, 2 steps) to 97 s (12 k-points, 13 steps) on 16 vCPUs (Intel Xeon), summing to 5.5 min.", "r²SCAN+rVV10 single point with band energies, 3 runs (66 atoms, 12 k-points): from 18 s (bands at 15 k-points) to 61 s (bands at 95 k-points) on 16 vCPUs (Intel Xeon), summing to 1.7 min.", "Together these used 2.2 vCPU-hours."]}}